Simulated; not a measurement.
{"formula": "Ni2SnGe", "space_group": "P-6m2", "property": "plasma frequency and Fermi velocity", "method": {"name": "r²SCAN", "program": "The DFT code and BoltzTraP2 26.3.1", "known_error": "In our tests on 28 metals, its plasma frequencies missed the measured ones by 13% in the median and were mostly too high, most of all in the magnets Fe and FeSn, at 1.7 and 2.6 times the measured."}, "notes": ["BoltzTraP2 interpolated the bands from 231 irreducible k-points. The sums over the Fermi surface are at 300 K, without spin–orbit coupling. The plasma frequency is Drude's, unscreened. All electrons are taken to have one mean free path λ, which isn't calculated. Correlations that make electrons heavier are left out."], "values": {"plasma_frequency_eV": 6.9, "rms_fermi_velocity_1e5_m_per_s": 7.73, "resistivity_times_mean_free_path_1e-16_ohm_m2": 8.39, "lowest_plasma_frequency_eV": 4.86, "highest_plasma_frequency_eV": 7.72, "resistivity_times_mean_free_path_along_best_axis_1e-16_ohm_m2": 6.77, "resistivity_times_mean_free_path_along_worst_axis_1e-16_ohm_m2": 16.2}, "structure": {"cell": {"a": 3.777, "c": 4.99}, "sites": [["Ni", "2g", 0, 0, 0.263], ["Sn", "1c", "1/3", "2/3", 0], ["Ge", "1f", "2/3", "1/3", 0.5]], "relaxed_in": "r²SCAN", "starting_structure": "a calculated one from the Alexandria database"}, "ground_state": {"method": "r²SCAN", "program": "dft", "energy_above_hull_meV_per_atom": 49, "magnetic_order": "none"}, "notes_on_the_results": {"notes": ["The plasma frequency is 7.72 eV in the ab plane and 4.86 along c, with a root mean square of 6.90. On their own k-mesh, these sums have 0.47 states per eV and atom at the Fermi level.", "The resistivity times λ is 6.77 × 10⁻¹⁶ Ω m² in the ab plane and 16.2 along c, with a harmonic mean of 8.39.", "The remaining notes are on the crystal's structure and ground state.", "Another structure of this formula, one from Alexandria in space group P2_1/c, lies 19 meV per atom below the crystal."]}, "run_times": {"this_property": ["r²SCAN single point with band energies, 3 runs (4 atoms, 968 k-points): from 21 s (bands at 114 k-points) to 25 s (bands at 320 k-points) on 4 vCPUs (Intel Xeon), summing to 70 s.", "BoltzTraP2, band interpolation and Boltzmann transport, 2 runs (4 atoms, 4 bands): 11 s (231 irreducible k-points) and 15 s (114 irreducible k-points) on 4 vCPUs (AMD EPYC).", "Together these used 6.4 vCPU-minutes."]}}